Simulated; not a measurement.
{"formula": "Sr3CaAu2", "space_group": "C2/m", "property": "electric field gradients and quadrupole couplings", "method": {"name": "r²SCAN", "program": "dft", "known_error": "In our tests on 74 crystals, 83 quadrupole couplings of various elements lay typically 10% from the measured ones, and within 25% four times in five, though small ones can be far off."}, "notes": ["The gradients are for atoms at rest. Vzz is the tensor's principal value of largest size. A coupling is the size of eQVzz/h, for the isotope's tabulated quadrupole moment Q (Stone, IAEA, INDC(NDS)-0833, 2021). A site's number counts its element's sites in the structure's order. The gradients are calculated with harder PAW data than usual, which can change the gradients at elements other than Au by about a tenth.", "Spin–orbit coupling is left out, which can move the gradients at and beside Au. In our tests it moved some heavy elements' by next to nothing, and Bi's in Bi₂Se₃ by over half."], "caution": "Some of these results are doubtful; see the notes after them.", "values": {"sites": {"Sr1": {"Vzz_1e21_V_per_m2": 4.18, "asymmetry": 0.37, "isotope": "87Sr", "quadrupole_coupling_size_MHz": 30.9, "highest_NQR_line_MHz": 5.08}, "Sr2": {"Vzz_1e21_V_per_m2": 4.23, "asymmetry": 0.12, "isotope": "87Sr", "quadrupole_coupling_size_MHz": 31.2, "highest_NQR_line_MHz": 5.19}, "Sr3": {"Vzz_1e21_V_per_m2": 2.04, "asymmetry": 0.55, "isotope": "87Sr", "quadrupole_coupling_size_MHz": 15.1, "highest_NQR_line_MHz": 2.45}, "Ca": {"Vzz_1e21_V_per_m2": 1.67, "asymmetry": 0.32, "isotope": "43Ca", "quadrupole_coupling_size_MHz": 1.65, "highest_NQR_line_MHz": 0.349}}}, "structure": {"cell": {"a": 18.294, "b": 4.607, "c": 12.55, "beta": 121.8}, "sites": [["Sr", "4i", 0.0897, 0, 0.434], ["Sr", "4i", 0.091, 0, 0.952], ["Sr", "4i", 0.3404, 0, 0.251], ["Ca", "4i", 0.3281, 0, 0.739], ["Au", "4i", 0.27, 0, 0.4429], ["Au", "4i", 0.2703, 0, 0.9404]], "relaxed_in": "r²SCAN", "starting_structure": "a calculated one from the Alexandria database"}, "ground_state": {"method": "r²SCAN", "program": "dft", "energy_above_hull_meV_per_atom": 44, "magnetic_order": "none"}, "notes_on_the_results": {"notes": ["By Löwdin's projections, Au1's d orbitals hold 9.69 electrons, and dxy + dx²−y² − (dxz + dyz)/2 − dz² is 0.00, with z along the axis of Vzz; Au2's d orbitals hold 9.70 electrons, and dxy + dx²−y² − (dxz + dyz)/2 − dz² is 0.00, with z along the axis of Vzz. These counts move charge from anions to cations, so they compare only between sites with like neighbours, and to about 0.03 electron. A positive imbalance makes Vzz more positive, but uneven p orbitals, which aren't counted, often outweigh it.", "At Sr1, Sr2, Sr3 and Ca, a coarser mesh of k-points may change the gradient by up to a quarter, or by 0.04 × 10²¹ V/m² where it is small.", "Where the asymmetry is near 1, Vzz's sign and axis say little."]}, "run_times": {"this_property": ["r²SCAN single point with electric field gradients, 2 runs (12 atoms, 800 eV cutoff): 56 s (400 k-points) and 88 s (216 k-points) on 16 vCPUs.", "r²SCAN single point (12 atoms, 216 k-points): 13 s on 16 vCPUs (AMD EPYC).", "Together these used 42 vCPU-minutes."]}}